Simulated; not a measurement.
{"formula": "ScI3", "space_group": "R-3", "property": "effective masses", "method": {"name": "r²SCAN+rVV10 without spin–orbit coupling or phonons, as the bare bands' conductivity masses, averaged over each edge's carriers at 300 K", "program": "The DFT code and BoltzTraP2 26.3.1", "known_error": "In our tests against HSE06 with spin–orbit coupling, r²SCAN's mean masses were 8% off for the electrons of 12 semiconductors and 13% off for the holes of nine, which were mostly too light."}, "notes": ["A carrier's mass is the harmonic mean over directions.", "The distance to the next band is the least at one k-point, among the states within 0.1 eV of the edge.", "Spin–orbit coupling on its heavy atoms can change the masses markedly.", "Coordinates of k are in the reciprocal axes of the conventional cell.", "The remaining notes are on the crystal's structure and ground state.", "The gap of a halide in r²SCAN+rVV10 is typically 25 to 35% too narrow, by our tests.", "With spin–orbit coupling a gap in r²SCAN+rVV10 is usually too narrow, so it needn't be nearer the real one than the gap without."], "values": {"electron_mass_mₑ": 2.9, "electron_masses_by_direction_mₑ": {"in the ab plane": 2.2, "along c": 7.0}, "electron_density_of_states_mass_mₑ": 8.4, "effective_density_of_conduction_states_at_300_K_per_cm3": 6.1e+20, "conduction_bottom_at": "zone-boundary point k = (0.5, 0, 0.5)", "distance_to_the_next_conduction_band_eV": 0.0, "hole_mass_mₑ": 1.1, "hole_masses_by_direction_mₑ": {"in the ab plane": 1.6, "along c": 0.72}, "hole_density_of_states_mass_mₑ": 2.6, "effective_density_of_valence_states_at_300_K_per_cm3": 1.1e+20, "valence_top_at": "Γ", "distance_to_the_next_valence_band_eV": 0.0}, "structure": {"cell": {"a": 7.173, "c": 20.402}, "sites": [["Sc", "6c", 0, 0, 0.1664], ["I", "18f", 0.0007, 0.3459, 0.4182]], "relaxed_in": "r²SCAN+rVV10", "starting_structure": "a calculated one from the Materials Cloud three-dimensional crystals database, as copied in the data set Massive Atomic Diversity"}, "ground_state": {"method": "r²SCAN+rVV10", "program": "dft", "energy_above_hull_meV_per_atom": 0, "magnetic_order": "none"}, "run_times": {"this_property": ["r²SCAN+rVV10 single point with band energies, 2 runs (8 atoms, 50 k-points): 8 s (bands at 1 k-point) and 14 s (bands at 36 k-points) on 4 vCPUs (AMD EPYC).", "r²SCAN+rVV10 single point with band energies, 5 runs (8 atoms, 50 k-points): from 9 s (bands at 197 k-points) to 20 s (bands at 265 k-points) on 16 vCPUs (AMD EPYC), summing to 79 s.", "BoltzTraP2, band interpolation and Boltzmann transport (8 atoms, 9 bands, 731 irreducible k-points): 31 s on 4 vCPUs (AMD EPYC).", "Together these used 25 vCPU-minutes."]}}